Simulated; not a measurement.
{"formula": "CuVO3", "space_group": "Cm", "property": "band gap", "method": {"name": "HSE06, without phonons or spin–orbit coupling, but for the values that name the coupling", "program": "dft", "known_error": "In our tests on nine compounds of Cu with an early transition metal, HSE06 was usually too wide, by 0.3 eV on average, and in two such oxides of Ag it was within 0.25."}, "notes": ["HSE06's band edges were sought on its k-mesh, at points where the ground state's bands lie at or near their edges, and where its own levels pointed to a narrower gap. So a place that symmetry doesn't fix is usually taken from those bands, and is only rough.", "Coordinates of k are in the reciprocal axes of the conventional cell.", "The remaining notes are on the crystal's structure and ground state.", "r²SCAN binds monovalent Cu in oxides too weakly against divalent Cu and the metal, by about 0.1 eV for each Cu atom in our test against measurement. So it makes Cu₂O unstable against CuO and Cu, though the real one is stable."], "caution": "The crystal's structure or ground state is in some doubt; see the notes after the results.", "values": {"band_gap_eV": 1.95, "gap_type": "indirect", "valence_top_at": "near k = (1, 0.24, −0.5)", "conduction_bottom_at": "near k = (0.25, 0.42, −0.27)", "least_direct_gap_eV": 2.15, "least_direct_gap_at": "near k = (0.53, 0.39, −0.32)", "band_gap_with_spin_orbit_eV": 1.89}, "structure": {"cell": {"a": 10.752, "b": 3.154, "c": 4.586, "beta": 110.37}, "sites": [["Cu", "2a", 0, 0, 0], ["V", "2a", 0.3313, 0, 0.3784], ["O", "2a", 0.1842, 0, 0.1037], ["O", "2a", 0.4471, 0, 0.2086], ["O", "2a", 0.853, 0, 0.5942]], "relaxed_in": "r²SCAN", "starting_structure": "a calculated one from the Materials Project"}, "ground_state": {"method": "r²SCAN", "program": "dft", "energy_above_hull_meV_per_atom": 49, "band_gap_eV": 1.01, "magnetic_order": "none"}, "notes_on_the_results": {"notes": ["The gap with spin–orbit coupling is HSE06's, less the 0.06 eV that the coupling takes from the gap in r²SCAN on this structure.", "The remaining notes are on the crystal's structure and ground state.", "The crystal lies 49 meV per atom above another structure of this formula, one from the Materials Project in space group R-3."]}, "run_times": {"this_property": ["HSE06 single point with band energies (5 atoms, 243 k-points, bands at 9 k-points): 17 s on 16 vCPUs (AMD EPYC).", "r²SCAN+SOC single point with band energies (5 atoms, 135 k-points, with a search for the band edges over many further k-points): 9 s on 16 vCPUs (AMD EPYC).", "Together these used 6.9 vCPU-minutes.", "Of these, the runs added for a study of the band edges with spin–orbit coupling (methods run: r²SCAN+SOC) used 2.4 vCPU-minutes.", "A calculation may also rest on runs that weren't added for it."]}}